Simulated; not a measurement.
{"formula": "YPd3Al2", "space_group": "P6/mmm", "property": "orbital make-up of the electronic states", "method": {"name": "r²SCAN, with Löwdin's projections of the states", "program": "our DFT code", "known_error": "In our tests on 61 crystals, our DFT code and VASP agreed within 0.05 eV on a centre and 1 point on a share nine times in ten, but another choice of orbitals often changes a share by 10 to 60% of itself, and typically moves a centre by 0.1 eV, or by 0.3 for an early metal's d and 0.7 for a metal's p."}, "notes": ["Our DFT code projects the states on free atoms' orbitals, made orthogonal by Löwdin's method, and our own script averages over energy, so counts and shares are approximate.", "A shell's centre is the mean energy of the middle 80% of its filled states, over all its element's atoms, and its marks are the means around their 10% and 90% points. Its count includes its share of the bonds, so a formally empty shell has one too.", "Energies are from the Fermi level, and states are counted down to −12 eV, or −17 for Y 4d and Al 3p. A shell may have gaps between its marks, so its centre is a mean and needn't be a level. Weight in a distant band can pull a mark far out, and the centre too.", "Densities of states are of both spins, and are converged to about 5%, except beside narrow peaks and in dips. Those at the Fermi level are averaged over about 0.1 eV, so beside a steep edge they take in its tail.", "The rest of the states lies in shells that aren't named, such as most elements' outer s, or in no orbital, as between the atoms. Most metals' empty p shells aren't projected on, so their neighbours' counts and shares take in part of that weight.", "The d shell of Y is wide enough to take in part of the neighbours' states, so its weight in the filled states and at the Fermi level can be too high."], "caution": "The crystal's structure or ground state is in some doubt; see the notes after the results.", "structure": {"cell": {"a": 5.544, "c": 3.924}, "sites": [["Y", "1a", 0, 0, 0], ["Pd", "3g", 0.5, 0, 0.5], ["Al", "2c", "1/3", "2/3", 0]], "relaxed_in": "r²SCAN", "starting_structure": "a calculated one from the Alexandria database"}, "values": {"filled_shells": {"Y 4d": {"electrons_per_atom": 1.9, "centre_eV": -2.54, "lower_mark_eV": -6.1, "upper_mark_eV": -0.2}, "Pd 4d": {"electrons_per_atom": 9.3, "centre_eV": -3.83, "lower_mark_eV": -5.6, "upper_mark_eV": -2.3}, "Al 3p": {"electrons_per_atom": 2.2, "centre_eV": -3.53, "lower_mark_eV": -6.5, "upper_mark_eV": -0.7}}, "states_at_the_fermi_level_per_eV_per_atom": 0.47, "mean_states_per_eV_per_atom_in_ranges_from_the_fermi_level": {"−1.5 to 0 eV": 0.37, "−0.3 to 0 eV": 0.41, "0 to 0.3 eV": 0.59, "0 to 1.5 eV": 0.56}, "shares_at_the_fermi_level_percent": {"Al 3p": 30, "Y 4d": 27, "Pd 4d": 25, "the rest": 18}, "states_at_the_fermi_level_per_eV_per_atom_of_its_element": {"Y 4d": 0.76, "Pd 4d": 0.23, "Al 3p": 0.42}}, "ground_state": {"method": "r²SCAN", "program": "our DFT code", "energy_above_hull_meV_per_atom": 65, "magnetic_order": "none"}, "notes_on_the_results": {"notes": ["Within 1.5 eV of the Fermi level the density of states, per eV and atom and averaged over about 0.1 eV, is highest (0.83) at +0.75 eV. It stays above half of that from −0.13 to +1.23 eV. Within 1.5 eV of the Fermi level it is lowest (0.23) at +1.45 eV.", "The remaining notes are on the crystal's structure and ground state.", "The crystal lies 65 meV per atom above another structure of this formula, one from OQMD in space group P6_3/mmc."]}, "run_times": {"this_property": ["Our DFT code, r²SCAN single point with density of states (6 atoms, 576 k-points, 3,332-point k-mesh for the density of states): 19 s on 4 vCPUs (Intel Xeon)."]}}